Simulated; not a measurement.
{"formula": "Pb2V2O5(SeO3)2", "space_group": "P-1", "property": "relaxed structure and ground state", "method": {"name": "PBE", "program": "dft", "in_general": "The crystal is relaxed with density functional theory in a plane-wave PAW code, using PBE, a GGA functional, with spin. DFT starts from a learned potential's guess (PET-MAD or PET-OMat) where that lies near the starting structure, and from the starting structure too where the guess goes far. A few collinear magnetic orders are tried wherever a moment survives, and the relaxation keeps the starting symmetry unless such an order lowers it. All this is at 0 K, for perfectly ordered crystals, without zero-point energy, spin–orbit coupling, a Hubbard U or long-range dispersion forces.", "caveats": ["Spin–orbit coupling, which is left out, may narrow this gap. In our tests on 186 insulators with lead, pooled over methods from PBE and r²SCAN to hybrids and G₀W₀, it took 0.3 eV off the gap in the median, and up to 1.4."]}, "structure": {"cell": {"a": 6.973, "b": 7.299, "c": 10.091, "alpha": 97.39, "beta": 93.16, "gamma": 95.39}, "sites": [["Pb", "2i", 0.1265, 0.4523, 0.2472], ["Pb", "2i", 0.1816, 0.146, 0.8865], ["V", "2i", 0.328, 0.9446, 0.2516], ["V", "2i", 0.3384, 0.8379, 0.5509], ["Se", "2i", 0.3327, 0.6632, 0.9565], ["Se", "2i", 0.3456, 0.4047, 0.5994], ["O", "2i", 0.1202, 0.7545, 0.9248], ["O", "2i", 0.1197, 0.7362, 0.537], ["O", "2i", 0.1293, 0.7866, 0.2277], ["O", "2i", 0.2355, 0.3995, 0.7458], ["O", "2i", 0.2566, 0.124, 0.1858], ["O", "2i", 0.2619, 0.4713, 0.0356], ["O", "2i", 0.3296, 0.0178, 0.4349], ["O", "2i", 0.37, 0.9768, 0.7051], ["O", "2i", 0.4416, 0.6963, 0.3714], ["O", "2i", 0.4469, 0.8203, 0.0939], ["O", "2i", 0.4611, 0.6332, 0.6235]], "relaxed_in": "PBE", "starting_structure": "a measured one from the Crystallography Open Database", "before_relaxation": {"space_group": "P-1", "cell": {"a": 6.832, "b": 7.181, "c": 9.857, "alpha": 96.03, "beta": 93.66, "gamma": 95.45}, "sites": [["Pb", "2i", 0.1366, 0.4492, 0.2531], ["Pb", "2i", 0.1778, 0.1435, 0.8967], ["V", "2i", 0.3343, 0.9421, 0.2479], ["V", "2i", 0.3427, 0.8411, 0.5517], ["Se", "2i", 0.3335, 0.6621, 0.953], ["Se", "2i", 0.3416, 0.403, 0.6021], ["O", "2i", 0.1173, 0.7511, 0.9223], ["O", "2i", 0.1202, 0.7345, 0.5298], ["O", "2i", 0.1332, 0.785, 0.2276], ["O", "2i", 0.2287, 0.3922, 0.7468], ["O", "2i", 0.2608, 0.1207, 0.175], ["O", "2i", 0.2685, 0.4733, 0.0389], ["O", "2i", 0.3345, 0.0283, 0.4327], ["O", "2i", 0.3615, 0.972, 0.7088], ["O", "2i", 0.4472, 0.7025, 0.3676], ["O", "2i", 0.451, 0.8193, 0.0872], ["O", "2i", 0.4632, 0.6279, 0.6275]]}}, "values": {"volume_Å3_per_atom": 14.88, "density_g_per_cm3": 5.58, "formation_energy_eV_per_atom": -1.56, "band_gap_eV": 2.47, "least_direct_gap_eV": 2.52, "magnetic_order": "none"}, "measured": ["Measured at an unlisted temperature: a = 6.832 Å, b = 7.181 Å, c = 9.857 Å, α = 96.03°, β = 93.66° and γ = 95.45° (Li et al., Inorganic Chemistry, 2010; COD 4315913). The relaxed volume is 6.0% larger. In the measured cell, the relaxed fractional coordinates put every atom within 0.12 Å of its measured place."], "notes_on_the_results": {"notes": ["Relaxed Pb₂V₂O₅(SeO₃)₂: space group P-1, 34 atoms in the primitive cell, 14.88 Å³ per atom, 5.58 g/cm³", "Neighbours: Pb1 has 6 O at 2.40 to 2.84 Å [2 more O at 3.21 to 3.24 Å]. Pb2 has 8 O at 2.49 to 3.06 Å [1 more O at 3.46 Å]. V1 and V2 have 6 O (5 at 1.62 to 2.16 and 1 at 2.44 to 2.47 Å) [VO₆ octahedron, uneven bonds, angles 71 to 108°]. Se1 and Se2 have 3 O at 1.71 to 1.78 Å [SeO₃ trigonal pyramid]. O1 has 1 Se at 1.71 Å and 3 Pb (1 at 2.60, 1 at 2.93 and 1 at 2.99 Å). O2 has 1 V at 1.62 Å. O3 has 1 V at 1.70 Å and 2 Pb at 2.47 and 2.52 Å. O4 has 1 Se at 1.71 Å and 2 Pb at 2.49 and 2.84 Å. O5 has 1 V at 1.65 Å and 1 Pb at 2.65 Å (V–O–Pb 143°). O6 has 1 Se at 1.74 Å and 2 Pb at 2.40 and 2.64 Å. O7 has 3 V (1 at 1.86, 1 at 1.87 and 1 at 2.44 Å, the nearest two 119° apart). O8 has 2 V at 1.74 and 2.14 Å (108° apart) and 1 Pb at 2.57 Å. O9 has 1 Se at 1.75 Å, 2 V at 2.16 and 2.47 Å and 1 Pb at 2.82 Å. O10 has 1 Se at 1.78 Å, 1 V at 1.99 Å (Se–O–V 128°) and 1 Pb at 2.57 Å. O11 has 1 Se at 1.76 Å and 1 V at 1.99 Å (Se–O–V 121°). The shortest V–V distance is 3.14 Å and Pb–V 3.71 Å.", "Formation energy: −1.560 eV per atom, from fcc Pb (space group Fm-3m), bcc V (space group Im-3m), trigonal Se (space group P3_121) and O₂ molecules.", "Magnetism: no moments survive from a start with parallel spins.", "Band gap (PBE): 2.47 eV, indirect, from a point near k = (0.31, 0.1, −0.46) to a point near k = (−0.51, 0.4, 0.36). The least direct gap is 2.52 eV, at a point near k = (0.43, 0.35, 0.36). Spin–orbit coupling, which is left out, may narrow this gap. In our tests on 186 insulators with lead, pooled over methods from PBE and r²SCAN to hybrids and G₀W₀, it took 0.3 eV off the gap in the median, and up to 1.4. Here k is in the reciprocal axes of the conventional cell."]}, "run_times": {"this_calculation": ["The learned potential PET-OMat, first guess at the structure, which DFT may not use (34 atoms): 12 s on 4 vCPUs (AMD EPYC).", "PBE single point (34 atoms, 24 k-points, spin-polarised): 12 s on 16 vCPUs (AMD EPYC).", "PBE relaxation, 3 runs (34 atoms): from 14 s (24 k-points, 5 steps) to 16 s (24 k-points, 10 steps) on 16 vCPUs (AMD EPYC), summing to 44 s.", "PBE single point with band energies, 3 runs (34 atoms, 24 k-points): from 26 s (bands at 76 k-points) to 37 s (bands at 90 k-points) on 16 vCPUs (AMD EPYC), summing to 90 s.", "Together these used 40 vCPU-minutes."]}}